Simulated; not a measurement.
{"layers_of": "Me-amd", "formula": "C4H9N2", "series": "Only the coverage changes.", "abbreviations": {"Me-amd": "N,N'-dimethylacetamidinate, C4H9N2"}, "face": "δ-Ni₂Si(100)", "about": "Part of a network of reactions for the thermal atomic layer deposition of Ni2Si on itself. The slab was cut from the crystal at rev-vdW-DF2's lattice (a = 5.016, b = 3.715, c = 7.040 Å), and is 6.9 Å thick, with its lowest 44% of atoms held and Ni outermost. In rev-vdW-DF2 it had the lowest surface energy, by only 1 to 3%, of 57 endings of 9 low-index faces that aren't polar, each in its smallest cell, at chemical potentials midway between those of the film's equilibria with its two neighbouring solids. In rev-vdW-DF2's tests of this slab with Cl, CO and an adatom, a finer k-mesh than the energies' moved an energy of adsorption by up to 0.007 eV (0.5%), a wider cell (where the site was the same) by 0.009 eV (0.7%), and more held layers by 0.07 eV (5.0%), where the percentages are of those energies' mean size. The film is taken to be this form of the crystal, though it may grow in another, or be amorphous.", "method": "Plane-wave PAW DFT in our DFT code. rev-vdW-DF2 made the structures and vibrations, from starts that learned potentials proposed, and r²SCAN+rVV10, optB88-vdW and RPBE are single points on those structures. optB88-vdW is close kin to rev-vdW-DF2, so their agreement shows little. RPBE has no dispersion, so it binds large fragments too weakly, to the slab and to each other. A star marks what is adsorbed. Energies are electronic, with no zero-point energy unless they say so. PET-MAD ran with D3 dispersion. The slab is Ni72Si36, with its lowest 48 atoms held, in a cell of 1.57 nm² by 25 Å, with a dipole correction. Its k-mesh is 2×2 shifted for structures and 2×2 shifted for energies, which are extrapolated from a Gaussian smearing of 0.2 eV. Each energy had a search for lower electronic states. rev-vdW-DF2's also tested for a magnet, and the other methods have spin only where it found one. Each layer is the lowest that was found with every copy whole and touching the slab, and with no atom of the slab over about 1.8 Å from its site. It has to repeat with the cell, so an order that doesn't fit is missed. Copies may not come within bonding distance, of about 1.25 single bonds, except by metal, Si or B atoms, or as bare P. Nothing here tests a layer against breaking up, or against a compound of the film. The cell holds only a few copies, and some counts can't pack evenly in it. So where the binding jumps, and by how much, depends on the cell as well as on the ligand. ", "known_errors": ["Against 9 binding energies of H, O and small molecules on Ru, Rh and Ir, derived from measurements, the mean absolute error was 0.33 eV (29% of the mean size) in rev-vdW-DF2, 0.49 (43%) in r²SCAN+rVV10, 0.33 (29%) in optB88-vdW and 0.29 (25%) in RPBE. In rev-vdW-DF2, all of them were too strong. RPBE's error is mostly that of NH₃ and two alkanes, which it binds too weakly or not at all. In rev-vdW-DF2, 7 differences between them of over 0.2 eV (0.61 on average) were 25% off, and 100% had the right sign. So rev-vdW-DF2 missed our pass mark (0.2 eV and 25%, with differences under 50% off and 85% right in sign). Trends between faces are barely tested. No measured case had a halogen, a precursor or a large ligand, or was on Mo or a compound.", "Against the 7 densest layers seen in vacuum on Ru and Rh, the mean absolute error was 0.10 of a layer (17% of the mean size) in rev-vdW-DF2, 0.14 (23%) in r²SCAN+rVV10, 0.10 (17%) in optB88-vdW and 0.08 (14%) in RPBE. Ours end where one more molecule binds by under 30 kT, partly at assumed temperatures, and Cl's and Br's were 56% and 31% too dense in rev-vdW-DF2, though slow sticking may limit the measured ones. Against 2 measured falls of binding with coverage on Ru, the mean absolute error was 0.18 eV (41% of the mean size) in rev-vdW-DF2, 0.15 (34%) in r²SCAN+rVV10, 0.18 (40%) in optB88-vdW and 0.07 (16%) in RPBE. So rev-vdW-DF2 met our pass mark (20% in the layers, and 0.2 eV and 50% in the falls). No measured case was of a large ligand, or on Mo or a compound.", "For 42 random fragments and faces, a search twice as long from another seed differed by 0.010 eV a copy on average over 216 counts (4% of their mean change with coverage), and 0.24 at worst, where no atom of the slab had moved by over 0.8 Å. Where one had, it was 0.037 eV a copy on average over 69 counts (11% of their mean change with coverage), and 0.23 at worst.", "In 54 random cases with no spin in the narrower cells, VASP's r²SCAN+rVV10 gave the changes in a copy's mean energy with coverage within 0.011 eV of this program's on average (2.4% of their mean size), and 0.05 eV at worst."], "search": "At each count the learned potential PET-MAD began 48 to 96 relaxations, of ordered and random arrangements and of changes to the lowest. Another learned potential also ranked the lowest, with short anneals. DFT relaxed up to 5 of each count, and a lower one may exist.", "reaction": "4 CH4(g) + 2 NH3(g) → Me-amd* + 6.5 H2(g)", "how_to_read": "A further copy's energy is the mean for those added since the row before. Structures have z from the clean slab's highest atom, and leave out H. Distances between copies leave out H.", "clean_face_in_rev-vdW-DF2": {"sides_Å": [[13.18, 0.0], [-5.66, 11.9]], "repeats_of_its_smallest_cell": 6, "work_function_eV": 4.96, "highest_atoms_Å": "Ni 6.89 2.22 -2.36; Ni 10.03 0.23 -2.37; Ni 3.75 4.20 -2.37; Ni 7.51 10.16 -2.36; Ni -2.53 8.17 -2.36; Ni 0.61 6.19 -2.36; Ni 0.63 9.69 -1.86; Ni 3.77 7.70 -1.86; Ni -2.51 11.67 -1.86; Ni 6.91 5.72 -1.86; Ni 10.05 3.74 -1.86; Ni 0.01 1.75 -1.86; Ni 1.92 11.74 -1.32; Ni 5.06 9.75 -1.32; Ni 4.44 1.82 -1.32; Ni 8.20 7.77 -1.32; Ni -1.84 5.79 -1.32; Ni 1.30 3.80 -1.32; Si 8.77 1.71 -0.60; Si 6.25 11.63 -0.61; Si 5.63 3.70 -0.60; Si -3.79 9.65 -0.61; Si -0.65 7.67 -0.60; Si 2.49 5.68 -0.61; Si -0.30 11.70 -0.65; Si 2.84 9.71 -0.65; Si 2.22 1.78 -0.65; Si 5.98 7.73 -0.65; Si 9.12 5.75 -0.65; Si -0.92 3.76 -0.65; Ni -1.53 9.75 -0.70; Ni 1.61 7.76 -0.70; Ni -4.68 11.73 -0.70; Ni 4.75 5.78 -0.70; Ni 7.89 3.80 -0.70; Ni 11.03 1.81 -0.70; Ni 6.54 1.66 0.00; Ni 4.02 11.58 0.00; Ni 3.40 3.64 0.00; Ni 7.16 9.59 0.00; Ni -2.88 7.61 0.00; Ni 0.26 5.63 0.00"}, "layers": [{"copies": 1, "per_nm²": 0.6, "each_further_copy_eV": {"rev-vdW-DF2": 2.86, "r²SCAN+rVV10": 3.25, "optB88-vdW": 2.75, "RPBE": 4.82, "range": "2.07 eV, 61% of their mean size (0.50 eV without RPBE)", "signs": "agree"}, "in_rev-vdW-DF2": {"copies_by_their_bonds": {"N to 1 Ni; N to 1 Si": 1}, "bonds_to_the_slab_Å": {"N–Ni": "1.88", "N–Si": "1.85"}, "mean_bader_charge_e": -0.62, "work_function_eV": 4.09, "largest_move_of_a_slab_atom_Å": 0.33, "structure_Å": "C 7.55 10.56 2.75; N 7.00 9.54 1.87; C 6.29 8.54 2.36; C 6.00 8.42 3.83; N 5.82 7.58 1.51; C 5.12 6.44 2.10"}}, {"copies": 2, "per_nm²": 1.3, "each_further_copy_eV": {"rev-vdW-DF2": 2.83, "r²SCAN+rVV10": 3.24, "optB88-vdW": 2.68, "RPBE": 4.98, "range": "2.30 eV, 67% of their mean size (0.56 eV without RPBE)", "signs": "agree"}, "mean_of_all_copies_eV": {"rev-vdW-DF2": 2.85, "r²SCAN+rVV10": 3.24, "optB88-vdW": 2.71, "RPBE": 4.9}, "in_rev-vdW-DF2": {"copies_by_their_bonds": {"N to 1 Ni; N to 1 Si": 2}, "bonds_to_the_slab_Å": {"N–Ni": "1.89", "N–Si": "1.86"}, "to_the_nearest_other_copy_Å": "3.72", "mean_bader_charge_e": -0.66, "work_function_eV": 3.53, "largest_move_of_a_slab_atom_Å": 0.32, "structure_Å": "C 4.59 -1.54 2.11; N 5.26 -0.38 1.52; C 5.89 0.49 2.36; C 5.92 0.17 3.83; N 6.47 1.56 1.87; C 7.14 2.52 2.74; C 3.88 4.58 2.74; N 3.32 3.55 1.87; C 2.60 2.57 2.36; C 2.27 2.48 3.82; N 2.11 1.61 1.52; C 1.37 0.50 2.11"}}, {"copies": 3, "per_nm²": 1.9, "each_further_copy_eV": {"rev-vdW-DF2": 2.89, "r²SCAN+rVV10": 3.26, "optB88-vdW": 2.71, "RPBE": 5.21, "range": "2.50 eV, 71% of their mean size (0.55 eV without RPBE)", "signs": "agree"}, "mean_of_all_copies_eV": {"rev-vdW-DF2": 2.86, "r²SCAN+rVV10": 3.25, "optB88-vdW": 2.71, "RPBE": 5.0}, "in_rev-vdW-DF2": {"copies_by_their_bonds": {"N to 1 Ni; N to 1 Si": 3}, "bonds_to_the_slab_Å": {"N–Ni": "1.89 to 1.90", "N–Si": "1.86 to 1.87"}, "to_the_nearest_other_copy_Å": "3.70 to 3.71", "mean_bader_charge_e": -0.68, "work_function_eV": 3.14, "largest_move_of_a_slab_atom_Å": 0.32, "structure_Å": "C 1.28 0.60 2.12; N 2.16 1.59 1.52; C 2.87 2.40 2.35; C 2.90 2.08 3.83; N 3.50 3.44 1.86; C 4.25 4.33 2.74; C 4.54 -1.48 2.13; N 5.33 -0.41 1.52; C 6.09 0.38 2.34; C 6.29 -0.03 3.77; N 6.64 1.46 1.85; C 7.48 2.31 2.70; C 2.17 8.30 2.09; N 2.84 9.47 1.51; C 3.62 10.23 2.33; C 3.87 9.74 3.73; N 4.16 11.33 1.86; C 5.05 12.13 2.70"}}, {"copies": 4, "per_nm²": 2.5, "each_further_copy_eV": {"rev-vdW-DF2": 2.87, "r²SCAN+rVV10": 3.23, "optB88-vdW": 2.69, "RPBE": 5.05, "range": "2.36 eV, 68% of their mean size (0.54 eV without RPBE)", "signs": "agree"}, "mean_of_all_copies_eV": {"rev-vdW-DF2": 2.86, "r²SCAN+rVV10": 3.24, "optB88-vdW": 2.71, "RPBE": 5.01}, "in_rev-vdW-DF2": {"copies_by_their_bonds": {"N to 1 Ni; N to 1 Si": 3, "N to 1 Ni (×2)": 1}, "bonds_to_the_slab_Å": {"N–Ni": "1.89 to 1.92", "N–Si": "1.87"}, "to_the_nearest_other_copy_Å": "3.48 to 3.51", "mean_bader_charge_e": -0.64, "work_function_eV": 2.94, "largest_move_of_a_slab_atom_Å": 0.34, "structure_Å": "C 1.31 0.52 2.08; N 2.04 1.64 1.51; C 2.37 2.67 2.33; C 1.82 2.68 3.74; N 3.12 3.65 1.87; C 3.44 4.80 2.72; C 4.57 -1.49 2.12; N 5.20 -0.32 1.52; C 5.59 0.70 2.34; C 5.13 0.69 3.78; N 6.32 1.67 1.86; C 6.72 2.79 2.70; C 10.65 7.13 2.72; N 9.70 7.89 1.90; C 8.69 8.51 2.52; C 8.67 8.49 4.04; N 7.69 9.14 1.89; C 6.56 9.62 2.69; C 2.20 8.34 2.12; N 2.72 9.56 1.52; C 3.12 10.56 2.35; C 2.83 10.46 3.82; N 3.79 11.59 1.85; C 4.25 12.66 2.73"}}, {"copies": 5, "per_nm²": 3.2, "each_further_copy_eV": {"rev-vdW-DF2": 3.33, "r²SCAN+rVV10": 3.72, "optB88-vdW": 3.1, "RPBE": 6.24, "range": "3.14 eV, 77% of their mean size (0.62 eV without RPBE)", "signs": "agree"}, "mean_of_all_copies_eV": {"rev-vdW-DF2": 2.96, "r²SCAN+rVV10": 3.34, "optB88-vdW": 2.79, "RPBE": 5.26}, "in_rev-vdW-DF2": {"copies_by_their_bonds": {"N to 1 Ni; N to 1 Si": 4, "N to 1 Ni (×2)": 1}, "bonds_to_the_slab_Å": {"N–Ni": "1.89 to 1.93", "N–Si": "1.87 to 1.88"}, "to_the_nearest_other_copy_Å": "3.20 to 3.36", "mean_bader_charge_e": -0.66, "work_function_eV": 2.7, "largest_move_of_a_slab_atom_Å": 0.37, "structure_Å": "C 1.69 8.70 2.13; N 2.66 9.61 1.53; C 3.43 10.36 2.36; C 3.33 10.09 3.84; N 4.19 11.31 1.86; C 5.14 12.04 2.69; C -0.58 4.99 2.56; N 0.69 4.89 1.85; C 1.70 4.28 2.49; C 1.49 3.97 3.96; N 2.85 3.92 1.90; C 3.92 3.35 2.72; C 4.78 6.73 2.08; N 5.75 7.66 1.50; C 6.50 8.42 2.34; C 6.53 8.10 3.82; N 7.19 9.43 1.85; C 8.05 10.21 2.73; C 8.10 4.80 2.20; N 8.93 5.81 1.56; C 9.67 6.61 2.38; C 9.68 6.32 3.86; N 10.40 7.57 1.85; C 11.37 8.29 2.67; C 3.49 -0.39 1.91; N 4.85 -0.11 1.45; C 5.72 0.44 2.34; C 5.57 0.12 3.81; N 6.66 1.23 1.88; C 7.72 1.68 2.78"}}, {"copies": 6, "per_nm²": 3.8, "each_further_copy_eV": {"rev-vdW-DF2": 3.63, "r²SCAN+rVV10": 3.96, "optB88-vdW": 3.41, "RPBE": 7.29, "range": "3.88 eV, 85% of their mean size (0.55 eV without RPBE)", "signs": "agree"}, "mean_of_all_copies_eV": {"rev-vdW-DF2": 3.07, "r²SCAN+rVV10": 3.44, "optB88-vdW": 2.89, "RPBE": 5.6}, "in_rev-vdW-DF2": {"copies_by_their_bonds": {"N to 1 Ni; N to 1 Si": 6}, "bonds_to_the_slab_Å": {"N–Ni": "1.91 to 1.92", "N–Si": "1.88"}, "to_the_nearest_other_copy_Å": "3.30 to 3.33", "mean_bader_charge_e": -0.72, "work_function_eV": 2.43, "largest_move_of_a_slab_atom_Å": 0.3, "structure_Å": "C 5.47 -1.86 1.98; N 5.58 -0.50 1.47; C 5.83 0.50 2.34; C 5.65 0.25 3.82; N 6.22 1.67 1.87; C 6.24 2.82 2.76; C 9.24 4.07 1.93; N 9.32 5.44 1.46; C 9.58 6.44 2.34; C 9.39 6.20 3.82; N 9.98 7.60 1.87; C 10.02 8.75 2.76; C 6.07 6.09 2.01; N 6.21 7.43 1.48; C 6.46 8.44 2.35; C 6.30 8.19 3.83; N 6.84 9.61 1.87; C 6.85 10.76 2.76; C 2.36 0.08 1.90; N 2.43 1.46 1.45; C 2.68 2.45 2.33; C 2.47 2.21 3.81; N 3.08 3.62 1.87; C 3.10 4.77 2.76; C -0.82 2.11 1.99; N -0.70 3.46 1.47; C -0.45 4.47 2.35; C -0.62 4.21 3.82; N -0.07 5.64 1.88; C -0.06 6.79 2.77; C 2.99 8.01 1.89; N 3.07 9.39 1.45; C 3.30 10.39 2.33; C 3.08 10.15 3.81; N 3.70 11.56 1.87; C 3.72 12.70 2.76"}}, {"copies": 7, "per_nm²": 4.5, "mean_of_all_copies_eV": {"rev-vdW-DF2": 3.99, "r²SCAN+rVV10": 4.43, "optB88-vdW": 3.78, "RPBE": 6.65}, "in_rev-vdW-DF2": {"copies_by_their_bonds": {"N to 1 Ni (×2)": 3, "N to 1 Ni; N to 1 Si": 2, "N to 1 Si (×2)": 1, "N to 1 Si": 1}, "bonds_to_the_slab_Å": {"N–Ni": "1.88 to 2.01", "N–Si": "1.86 to 1.94"}, "to_the_nearest_other_copy_Å": "2.77 to 3.01", "mean_bader_charge_e": -0.64, "work_function_eV": 2.77, "largest_move_of_a_slab_atom_Å": 1.24, "structure_Å": "C 9.85 4.68 1.87; N 8.81 5.50 1.27; C 7.82 5.96 2.05; C 7.90 5.73 3.55; N 6.77 6.60 1.55; C 5.68 6.87 2.47; C 1.01 0.60 1.78; N 2.02 1.55 1.34; C 2.78 2.23 2.23; C 2.57 1.99 3.71; N 3.58 3.16 1.76; C 4.44 3.92 2.64; C 1.16 4.55 2.77; N 1.39 5.66 1.89; C 2.14 6.67 2.28; C 2.57 6.79 3.73; N 2.44 7.64 1.40; C 3.39 8.64 1.76; C -1.34 5.67 5.01; N -1.00 6.24 3.72; C -0.44 7.41 3.67; C -0.11 8.13 4.97; N -0.26 8.06 2.47; C 0.45 9.32 2.57; C 7.25 2.47 2.56; N 6.39 1.62 1.76; C 5.57 0.73 2.28; C 5.44 0.57 3.78; N 4.88 -0.07 1.43; C 3.74 -0.86 1.87; C 10.08 8.00 3.17; N 9.26 8.53 2.11; C 8.25 9.28 2.57; C 8.28 9.73 4.03; N 7.23 9.66 1.82; C 6.14 10.35 2.48; C 8.55 -0.37 2.84; N 9.49 0.23 1.93; C 10.35 1.11 2.46; C 10.46 1.22 3.98; N 11.12 1.88 1.69; C 11.96 2.81 2.41"}}, {"copies": 8, "per_nm²": 5.1, "mean_of_all_copies_eV": {"rev-vdW-DF2": 4.7, "r²SCAN+rVV10": 5.16, "optB88-vdW": 4.47, "RPBE": 7.35}, "in_rev-vdW-DF2": {"copies_by_their_bonds": {"N to 1 Ni; N to 1 Ni and 1 Si": 2, "N to 1 Si": 2, "N to 1 Ni": 2, "N to 1 Ni; N to 1 Si": 2}, "bonds_to_the_slab_Å": {"N–Ni": "1.90 to 2.27", "N–Si": "1.86 to 1.93"}, "to_the_nearest_other_copy_Å": "2.72 to 2.89", "mean_bader_charge_e": -0.65, "work_function_eV": 3.25, "largest_move_of_a_slab_atom_Å": 1.28, "structure_Å": "C -4.54 11.20 2.02; N -4.24 9.88 1.49; C -3.77 8.95 2.38; C -3.83 9.19 3.86; N -3.25 7.85 1.90; C -2.74 6.89 2.84; C 3.65 7.81 1.60; N 2.99 9.10 1.68; C 2.90 9.53 3.00; C 2.96 8.44 4.07; N 2.78 10.78 3.32; C 2.67 11.19 4.70; C 2.07 4.45 2.90; N 2.65 3.12 2.77; C 2.82 2.45 3.94; C 2.66 3.20 5.27; N 3.14 1.18 3.96; C 3.33 0.53 5.23; C 5.54 10.98 2.07; N 6.10 9.67 2.12; C 6.22 9.09 3.35; C 6.16 9.96 4.60; N 6.39 7.79 3.45; C 6.48 7.18 4.76; C 4.59 5.25 1.58; N 5.05 3.91 1.35; C 5.60 3.15 2.36; C 5.51 3.57 3.80; N 6.20 2.05 2.01; C 6.69 1.21 3.08; C -0.04 1.85 1.72; N -0.67 3.16 1.83; C -0.80 3.53 3.16; C -0.54 2.46 4.22; N -1.11 4.74 3.51; C -1.13 5.11 4.91; C 7.54 5.76 1.81; N 8.13 4.55 1.26; C 8.72 3.72 2.11; C 8.91 4.08 3.56; N 9.14 2.54 1.67; C 9.82 1.62 2.55; C -1.47 11.33 1.92; N -1.12 10.09 1.26; C -0.51 9.17 1.99; C -0.18 9.43 3.43; N -0.24 8.00 1.39; C 0.41 6.90 2.04"}}], "denser_layers": "The search stopped once further copies bound over 3.5 eV more weakly than a lone one on PET-MAD. Beyond 6 in the cell further copies bind over 3.5 eV more weakly than a lone one in rev-vdW-DF2, so those rows are forced packings. A real layer may saturate well before that, or take up more by rebuilding the face further.", "whether_the_methods_agree_on_further_copies": {"margin_eV": 0.05, "on_each_member's_sign": {"agree": 6, "disagree": 0}, "on_each_pair's_order": {"agree": 9, "disagree": 2, "too_close_to_tell": 4}}, "doubts": ["Some of these results are doubtful; see the notes after them."], "notes_on_the_results": {"doubts": ["With 7, 8 in the cell, atoms of the slab move by up to 1.3 Å, which the listed structures don't show. So those energies include a lifting of atoms or a rebuilding of the face, which wasn't searched for itself. They can lie several eV a cell above the lowest, so no further copy's energy is listed between such a row and the next."]}, "run_times": ["a search for a fragment's layers with the learned potential PET-MAD (228 atoms): 4,862 s on 16 vCPUs (Intel Xeon).", "anneals by molecular dynamics, and relaxations with a learned potential, and not DFT, 8 runs (123 to 228 atoms): 39 to 89 s each on one shared H100.", "relaxations with a learned potential, and not DFT, 8 runs (123 to 228 atoms): 1 to 4 s each on one shared H100.", "rev-vdW-DF2 relaxation of a slab in our DFT code, 32 runs (108 to 228 atoms): 70 to 1,050 s each on 16 vCPUs (AMD EPYC, Intel Xeon).", "rev-vdW-DF2 single point on a slab in our DFT code, with a search for lower electronic states, 10 runs (108 to 228 atoms): 65 to 877 s each on 16 vCPUs (AMD EPYC, Intel Xeon).", "r²SCAN+rVV10 single point on a slab in our DFT code, with a search for lower electronic states, 9 runs (108 to 228 atoms): 231 to 521 s each on 16 vCPUs (AMD EPYC).", "optB88-vdW single point on a slab in our DFT code, with a search for lower electronic states, 9 runs (108 to 228 atoms): 48 to 147 s each on 16 vCPUs (AMD EPYC).", "RPBE single point on a slab in our DFT code, with a search for lower electronic states, 9 runs (108 to 228 atoms): 41 to 89 s each on 16 vCPUs (AMD EPYC, Intel Xeon)."]}